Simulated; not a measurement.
{"formula": "Tl2Cr3S6", "space_group": "C2/m", "property": "Bader charges", "method": {"name": "r²SCAN, with Bader's analysis of the density", "program": "our DFT code", "known_error": "In our tests on over 100 crystals, our DFT code's and VASP's mean charges of an element differed by 0.01 e in the median, and by about 0.3 e at most, in perchlorates, where our DFT code's match a calculation with all the electrons."}, "notes": ["A Bader charge is not an oxidation state: in a salt it's usually smaller, and in an alloy it also counts how the atoms share the space.", "Our own script averages the atoms' charges, and gives any maximum of the density on a bond between two like atoms of a non-metal or metalloid to those atoms.", "Electrons between the atoms, as in an electride, count as an atom's unless the density has a maximum there.", "The values leave out spin–orbit coupling.", "The remaining notes are on the crystal's structure and ground state.", "Without a U, r²SCAN can turn an insulating sulfide or selenide with moments into a metal, as r²SCAN did GaV₄S₈ in our tests, though most such metals had no gap in HSE06 either.", "r²SCAN can give a metal moments that are too large, or that the real one lacks, and can choose the wrong order."], "values": {"mean_charges_e": {"Tl": 0.68, "Cr": 1.41, "S": -0.93}, "mean_basin_volumes_Å3": {"Tl": 27.6, "Cr": 9.7, "S": 24.4}}, "structure": {"cell": {"a": 6.131, "b": 10.646, "c": 7.482, "beta": 106.28}, "sites": [["Tl", "4g", 0, 0.1651, 0], ["Cr", "2c", 0, 0, 0.5], ["Cr", "4h", 0, 0.3299, 0.5], ["S", "4i", 0.2731, 0, 0.3237], ["S", "8j", 0.2277, 0.1667, 0.6787]], "relaxed_in": "r²SCAN", "starting_structure": "a calculated one from the Alexandria database"}, "ground_state": {"method": "r²SCAN", "program": "our DFT code", "energy_above_hull_meV_per_atom": 14, "magnetic_order": "ferromagnetic"}, "run_times": {"this_property": ["Our DFT code, r²SCAN single point with Bader charges (11 atoms, 8×8×8 k-mesh, spin-polarised): 63 s on 16 vCPUs (Intel Xeon)."]}}